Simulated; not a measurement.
{"material": "amorphous SiO₂/largely crystalline HfO₂ with an oxide layer of 75% Dy and 25% Y", "family": "dipole layers between amorphous silica and largely crystalline hafnia", "design": {"dopant": "Y", "codopant": "Dy", "share": 75}, "added_cations_1e14_per_cm2": {"Dy": 5.44, "Y": 1.81}, "method": "Learned potentials made this structure. NEP89 quenched the two films, and PET-MAD relaxed them, and then, with every mass set to 25 u, melted the middle of the stack at 5000 K, held it at 3200 K for 4.5 ps, cooled it to 1400 K in 9 ps and then to 100 K, and relaxed it. r²SCAN in our DFT code at 500 eV (PAW, Γ point, dipole correction) then relaxed it for up to 12 steps, towards 0.12 eV/Å. Atoms tagged 0 stayed where the potentials put them, and those tagged 2 moved as one body. The undoped stacks' and crystalline oxides' values were calculated beforehand in our DFT code, with the same PAW files. A threshold shift is the vacuum step of a blank, which is the same stack with a layer of HfO₂, less this stack's. The learned potential is poor for open 4f shells, so it melted Y in place of Dy, and only the DFT relaxation tells the two apart. There Dy is trivalent, with its 4f electrons held in the core, so their levels are left out of the gap.", "check_against_measurements": "This method missed its check: for six elements, differences between mean shifts were 0.32 V off, where 0.25 was allowed and predicting no change gives 0.44. That supports a large change's direction, and not its size. The other quantities are unchecked. Measured with Dy alone, in other stacks: about −0.25 V from a 1 nm cap, of which an unknown share reached the interface (Van Elshocht et al., Journal of Vacuum Science and Technology B 27, 209, 2009). Measured with Y alone, in other stacks: −0.14 V for 0.1 nm of its oxide, and −0.22 V for 0.7 nm (Zheng et al., IEEE Transactions on Electron Devices, 2022).", "limits": "There is no silicon channel, gate metal or fixed charge, and the layer was put at the interface by hand. The potentials have no explicit long-range electrostatics. PET-MAD's energies favour large dipoles more than r²SCAN's do, so it probably exaggerates differences between layers. The slab's free faces can set its gap. The melt's height is fixed by an assumed volume for each oxide, which the added thickness mostly repeats.", "note": "This is one small glass. Its step scatters from glass to glass by 0.6 to 1.2 V, depending on the layer, so only the mean of many is a prediction. A state's shares are as our DFT code divides it among the atoms, and another division would give other shares.", "caution": "Some of these results are doubtful; see the notes after them.", "zero_of_the_shifts": "The blank only adds HfO₂ to HfO₂, which should shift nothing, yet its vacuum step lies 0.26 ± 0.05 V from that of the stack with no layer, for an unknown cause. So the zero of these shifts is unsure by about that much, and those from the blank were mostly more negative than the measured ones.", "threshold_shift_of_all_cells_V": {"mean": -0.321, "standard_error": 0.068, "cells": 128, "mean_from_the_stack_with_no_layer": -0.056}, "r2SCAN": {"vacuum_step_hafnia_less_silica_eV": -1.619, "slab_gap_eV": 4.192, "highest_filled_state_shares": {"O": 0.95, "Si": 0.03, "Hf": 0.0, "Dy": 0.01, "Y": 0.0}, "lowest_empty_state_shares": {"O": 0.4, "Si": 0.0, "Hf": 0.59, "Dy": 0.0, "Y": 0.0}, "threshold_shift_V": 0.118, "largest_force_left_eV_per_angstrom": 0.071, "dopants": {"Dy": {"effective_coordination_number": 5.35, "oxygen_bond_angstrom": 2.263, "share_of_its_oxygens_on_Si": 0.5, "share_of_its_oxygens_on_Hf": 0.42}, "Y": {"effective_coordination_number": 5.71, "oxygen_bond_angstrom": 2.287, "share_of_its_oxygens_on_Si": 0.42, "share_of_its_oxygens_on_Hf": 0.5}}, "Si_O_Si_bridges": 42, "oxygens_on_one_Si": 12, "O_O_bonds": 0}, "structure_from_the_learned_potentials": {"cell_angstrom": [10.5, 10.5, 29.0], "elements": "O Si O O O O Si O O O Si O O O Si O O Si O Si O Si O O O Si O Si Si O Si Si O O O O Si O O O O O Si O O O O O Si Si Si Si O O O O O O O O Si O O Si Si Si O O Si O Si O O Hf O Hf Hf Hf Hf O Hf O Hf Hf O O Hf O Hf O Hf O Hf O O Hf O O O Hf O Hf O O O O O O O O O O Hf O O O O O O O O O O O Hf Hf Hf O Hf O O Hf O O O O Hf O Hf O Hf O O O O O O O Dy Dy Dy O O Dy Y O Dy O O O O Y Dy O", "tags": "01010000100110100100010101110100001000111101111011010101101111101001001111221122122112121211222211111221222112212122211112221221111212111222212111111111111111111111", "positions_angstrom": [[2.121, 7.28, 5.082], [6.141, 9.537, 9.562], [10.264, 1.556, 7.817], [4.279, 9.707, 20.19], [2.691, 8.242, 7.572], [8.355, 8.876, 6.637], [4.831, 10.38, 5.966], [0.05, 10.174, 5.857], [6.996, 6.25, 10.408], [6.27, 8.581, 8.205], [0.687, 0.964, 6.594], [2.346, 9.384, 11.362], [1.37, 2.194, 9.709], [10.127, 7.461, 5.454], [1.48, 7.996, 11.376], [0.096, 8.623, 7.869], [5.405, 4.219, 6.232], [6.001, 5.128, 9.844], [1.073, 3.748, 7.422], [0.381, 2.865, 8.577], [3.674, 9.359, 5.388], [0.977, 3.377, 10.768], [3.021, 3.514, 5.559], [6.044, 9.455, 14.63], [0.8, 4.905, 5.098], [6.799, 7.514, 11.474], [7.863, 7.223, 12.662], [10.446, 9.564, 13.441], [0.868, 6.426, 5.666], [6.563, 3.581, 9.736], [1.425, 3.586, 5.847], [3.498, 0.993, 8.189], [4.831, 1.484, 5.492], [4.603, 10.494, 7.559], [6.26, 0.745, 9.674], [6.742, 6.724, 6.475], [9.913, 8.779, 6.407], [4.023, 2.496, 7.791], [3.333, 0.685, 9.733], [4.455, 2.643, 10.84], [3.59, 7.816, 15.121], [2.251, 4.378, 10.674], [6.857, 8.356, 6.719], [4.724, 5.241, 10.864], [3.732, 4.085, 12.86], [10.225, 3.848, 9.76], [7.17, 8.883, 10.647], [1.055, 6.288, 7.285], [3.713, 4.054, 11.24], [7.69, 6.465, 14.08], [1.317, 7.613, 8.175], [7.654, 9.34, 14.908], [0.813, 2.128, 5.444], [7.93, 10.139, 16.293], [2.126, 0.716, 7.336], [0.672, 2.749, 14.946], [4.338, 0.157, 12.253], [6.137, 9.443, 5.723], [6.637, 2.114, 12.002], [1.323, 7.476, 9.809], [3.691, 10.096, 10.871], [0.756, 2.995, 12.301], [5.357, 7.586, 12.175], [5.452, 5.758, 6.846], [6.105, 2.191, 10.504], [3.242, 7.932, 6.054], [4.287, 6.706, 6.239], [4.67, 9.113, 10.066], [4.372, 2.923, 6.248], [5.309, 5.519, 8.452], [1.012, 1.959, 13.541], [8.745, 5.284, 14.187], [5.386, 9.166, 17.894], [7.8, 5.454, 18.566], [2.556, 3.251, 21.896], [4.306, 4.665, 22.382], [4.234, 5.61, 18.612], [9.591, 2.901, 19.774], [4.306, 9.912, 22.396], [6.06, 5.777, 22.102], [5.907, 8.46, 19.744], [9.554, 3.248, 21.9], [0.806, 4.663, 22.382], [2.598, 8.256, 19.8], [2.539, 4.332, 18.265], [2.555, 0.525, 22.1], [9.706, 8.429, 19.735], [4.304, 8.539, 23.868], [0.874, 0.358, 18.591], [7.802, 3.29, 23.855], [4.21, 0.323, 18.144], [0.553, 6.016, 16.612], [9.556, 1.997, 23.484], [2.555, 8.499, 21.912], [4.302, 3.293, 23.853], [0.807, 9.911, 22.396], [2.398, 1.648, 18.021], [7.847, 5.411, 16.652], [0.829, 1.828, 20.07], [0.777, 5.67, 18.632], [7.807, 9.23, 20.081], [7.808, 4.663, 22.386], [0.805, 6.097, 23.913], [10.378, 9.154, 17.965], [4.306, 0.854, 23.913], [6.053, 3.253, 21.898], [6.053, 8.5, 21.913], [0.81, 4.367, 20.262], [9.298, 6.697, 18.91], [0.806, 0.853, 23.914], [0.808, 3.292, 23.853], [4.218, 1.793, 19.79], [2.556, 7.244, 23.492], [7.788, 7.7, 15.242], [7.811, 6.097, 23.916], [9.556, 0.52, 22.105], [6.058, 0.526, 22.102], [2.546, 6.879, 18.199], [7.816, 1.881, 19.547], [3.716, 0.383, 16.129], [0.84, 9.716, 20.293], [9.557, 5.775, 22.098], [9.554, 8.497, 21.911], [4.306, 6.098, 23.912], [5.988, 2.808, 19.758], [7.804, 9.911, 22.398], [6.056, 2.001, 23.483], [9.801, 1.475, 18.044], [2.544, 2.979, 19.789], [7.847, 4.327, 20.279], [2.48, 9.514, 18.158], [2.557, 2.002, 23.482], [4.282, 7.126, 20.03], [2.554, 5.777, 22.097], [5.899, 1.474, 17.958], [5.985, 4.191, 18.318], [7.86, 1.25, 17.399], [7.806, 0.852, 23.918], [9.557, 7.243, 23.492], [0.806, 8.538, 23.868], [6.058, 7.246, 23.493], [4.277, 4.319, 20.262], [7.801, 8.537, 23.869], [4.675, 5.742, 16.686], [0.206, 0.641, 13.11], [0.129, 8.568, 12.149], [8.874, 9.6, 13.886], [9.696, 4.208, 18.233], [1.554, 7.957, 16.386], [3.591, 9.796, 14.22], [2.776, 2.4, 15.929], [0.894, 7.17, 20.061], [6.142, 5.943, 14.4], [6.156, 4.201, 15.98], [9.645, 4.322, 15.835], [2.574, 1.507, 13.833], [4.079, 6.346, 13.237], [1.056, 9.176, 14.604], [4.689, 2.888, 15.182], [6.343, 6.838, 18.623], [7.92, 2.733, 16.171], [5.618, 7.652, 16.2], [4.825, 2.134, 13.148], [2.262, 6.954, 12.298]]}, "structure_after_r2SCAN": {"cell_angstrom": [10.5, 10.5, 29.0], "elements": "O Si O O O O Si O O O Si O O O Si O O Si O Si O Si O O O Si O Si Si O Si Si O O O O Si O O O O O Si O O O O O Si Si Si Si O O O O O O O O Si O O Si Si Si O O Si O Si O O Hf O Hf Hf Hf Hf O Hf O Hf Hf O O Hf O Hf O Hf O Hf O O Hf O O O Hf O Hf O O O O O O O O O O Hf O O O O O O O O O O O Hf Hf Hf O Hf O O Hf O O O O Hf O Hf O Hf O O O O O O O Dy Dy Dy O O Dy Y O Dy O O O O Y Dy O", "tags": "01010000100110100100010101110100001000111101111011010101101111101001001111221122122112121211222211111221222112212122211112221221111212111222212111111111111111111111", "positions_angstrom": [[2.121, 7.28, 5.082], [6.224, 9.466, 9.576], [10.264, 1.556, 7.817], [4.51, 9.048, 20.012], [2.691, 8.242, 7.572], [8.355, 8.876, 6.637], [4.831, 10.38, 5.966], [0.05, 10.174, 5.857], [7.084, 6.161, 10.288], [6.27, 8.581, 8.205], [0.687, 0.964, 6.594], [2.515, 9.201, 11.462], [1.452, 2.141, 9.606], [10.127, 7.461, 5.454], [1.638, 7.807, 11.362], [0.096, 8.623, 7.869], [5.405, 4.219, 6.232], [6.076, 5.036, 9.773], [1.073, 3.748, 7.422], [0.381, 2.865, 8.577], [3.674, 9.359, 5.388], [1.095, 3.238, 10.755], [3.021, 3.514, 5.559], [6.246, 9.05, 14.524], [0.8, 4.905, 5.098], [6.921, 7.377, 11.404], [8.034, 6.971, 12.513], [10.629, 9.286, 13.408], [0.868, 6.426, 5.666], [6.652, 3.5, 9.605], [1.425, 3.586, 5.847], [3.498, 0.993, 8.189], [4.831, 1.484, 5.492], [4.603, 10.494, 7.559], [6.367, 0.652, 9.629], [6.742, 6.724, 6.475], [9.913, 8.779, 6.407], [4.023, 2.496, 7.791], [3.335, 0.552, 9.725], [4.583, 2.481, 10.724], [3.795, 7.409, 14.979], [2.374, 4.233, 10.665], [6.857, 8.356, 6.719], [4.862, 5.059, 10.878], [3.85, 3.821, 12.809], [10.293, 3.772, 9.842], [7.262, 8.786, 10.638], [1.055, 6.288, 7.285], [3.836, 3.857, 11.191], [7.911, 6.098, 13.87], [1.317, 7.613, 8.175], [7.844, 8.919, 14.801], [0.813, 2.128, 5.444], [8.134, 9.602, 16.24], [2.126, 0.716, 7.336], [0.918, 2.39, 14.888], [4.551, -0.03, 12.168], [6.137, 9.443, 5.723], [6.796, 2.076, 11.9], [1.412, 7.411, 9.784], [3.78, 9.966, 10.833], [0.947, 2.725, 12.261], [5.498, 7.423, 12.149], [5.452, 5.758, 6.846], [6.242, 2.115, 10.413], [3.242, 7.932, 6.054], [4.287, 6.706, 6.239], [4.751, 8.993, 10.03], [4.372, 2.923, 6.248], [5.309, 5.519, 8.452], [1.231, 1.648, 13.461], [9.001, 4.949, 13.953], [5.624, 8.581, 17.729], [8.05, 4.835, 18.375], [2.812, 2.534, 21.696], [4.563, 3.949, 22.181], [4.494, 5.003, 18.399], [9.853, 2.276, 19.555], [4.562, 9.196, 22.195], [6.317, 5.061, 21.901], [6.162, 7.838, 19.56], [9.811, 2.531, 21.7], [1.062, 3.946, 22.181], [2.855, 7.622, 19.593], [2.821, 3.674, 17.994], [2.812, -0.191, 21.899], [9.952, 7.791, 19.541], [4.561, 7.822, 23.667], [1.106, -0.264, 18.408], [8.058, 2.573, 23.654], [4.461, -0.254, 17.943], [0.775, 5.511, 16.439], [9.813, 1.28, 23.283], [2.812, 7.782, 21.711], [4.559, 2.577, 23.652], [1.063, 9.194, 22.195], [2.627, 1.027, 17.886], [8.096, 4.964, 16.462], [1.066, 1.176, 19.898], [1.021, 5.069, 18.426], [8.065, 8.59, 19.929], [8.064, 3.946, 22.185], [1.062, 5.38, 23.712], [10.631, 8.517, 17.77], [4.563, 0.138, 23.712], [6.31, 2.536, 21.697], [6.31, 7.784, 21.712], [1.085, 3.713, 20.033], [9.55, 6.053, 18.766], [1.063, 0.136, 23.713], [1.065, 2.575, 23.652], [4.471, 1.15, 19.603], [2.813, 6.527, 23.291], [8.002, 7.276, 15.077], [8.068, 5.38, 23.715], [9.812, -0.197, 21.904], [6.314, -0.191, 21.901], [2.791, 6.256, 18.004], [8.062, 1.278, 19.315], [3.922, -0.068, 15.965], [1.092, 9.06, 20.091], [9.814, 5.059, 21.897], [9.811, 7.78, 21.71], [4.562, 5.382, 23.711], [6.225, 2.197, 19.528], [8.061, 9.194, 22.197], [6.313, 1.284, 23.282], [10.056, 0.878, 17.847], [2.788, 2.34, 19.583], [8.093, 3.671, 20.075], [2.729, 8.9, 17.942], [2.813, 1.285, 23.281], [4.531, 6.485, 19.823], [2.811, 5.061, 21.896], [6.136, 0.903, 17.753], [6.235, 3.6, 18.074], [8.106, 0.789, 17.183], [8.063, 0.135, 23.717], [9.814, 6.527, 23.291], [1.063, 7.822, 23.667], [6.314, 6.53, 23.292], [4.528, 3.668, 20.04], [8.058, 7.821, 23.668], [4.945, 5.264, 16.492], [0.372, 0.359, 13.057], [0.271, 8.306, 12.113], [9.056, 9.305, 13.823], [9.939, 3.605, 18.01], [1.783, 7.47, 16.228], [3.789, 9.421, 14.051], [2.977, 1.989, 15.891], [1.152, 6.528, 19.865], [6.376, 5.531, 14.178], [6.421, 3.771, 15.732], [9.868, 3.918, 15.603], [2.778, 1.175, 13.729], [4.255, 6.06, 13.132], [1.255, 8.866, 14.538], [4.877, 2.458, 15.117], [6.621, 6.224, 18.495], [8.159, 2.274, 15.949], [5.836, 7.189, 16.013], [4.978, 1.9, 13.052], [2.436, 6.732, 12.226]]}, "notes_on_the_results": {"known_limit": "Where our DFT code holds a lanthanide's 4f shell in the core, it uses pslibrary's PAW files with an added f projector. That projector was set by agreement with VASP, so a repeat in VASP isn't wholly independent. "}, "run_times": ["melt and quench of 2 cells with the learned potential PET-MAD, 64 runs (164 atoms): 2,912 to 4,964 s each on 4 vCPUs (AMD EPYC, Intel Xeon).", "r²SCAN relaxation in our DFT code, 128 runs (164 atoms): 131 to 1,145 s each on 16 vCPUs (AMD EPYC, Intel Xeon).", "HSE06 single point in our DFT code, 4 runs (164 atoms): 548 to 1,209 s each on 16 vCPUs (AMD EPYC, Intel Xeon)."]}